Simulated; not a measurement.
{"formula": "Sr6AgGa", "space_group": "I4/mmm", "property": "orbital make-up of the electronic states", "method": {"name": "r²SCAN, with Löwdin's projections of the states", "program": "our DFT code", "known_error": "In our tests on 61 crystals, our DFT code and VASP agreed within 0.05 eV on a centre and 1 point on a share nine times in ten, but another choice of orbitals often changes a share by 10 to 60% of itself, and typically moves a centre by 0.1 eV, or by 0.3 for an early metal's d and 0.7 for a metal's p."}, "notes": ["Our DFT code projects the states on free atoms' orbitals, made orthogonal by Löwdin's method, and our own script averages over energy, so counts and shares are approximate."], "caution": "Some of these results are doubtful; see the notes after them.", "structure": {"cell": {"a": 5.632, "c": 21.216}, "sites": [["Sr", "4e", 0, 0, 0.2522], ["Sr", "8g", 0, 0.5, 0.0875], ["Ag", "2a", 0, 0, 0], ["Ga", "2b", 0, 0, 0.5]], "relaxed_in": "r²SCAN", "starting_structure": "a calculated one from the Alexandria database"}, "values": {"filled_shells": null, "shares_at_the_fermi_level_percent": null}, "ground_state": {"method": "r²SCAN", "program": "our DFT code", "energy_above_hull_meV_per_atom": 32, "magnetic_order": "antiferromagnetic"}, "notes_on_the_results": {"notes": ["A run for this analysis departs from the ground state's: a moment differs by 0.19 μB. So one of the two isn't converged, or they are in different states. For that reason its figures, which follow, don't count as the crystal's values. Filled states per atom, of the shells that this analysis covers, with their centre, and in brackets their mean energies around the 10% and the 90% mark: Ag 4d, 9.9 electrons at −4.70 eV (−4.76 to −4.60); Ga 4s, 1.7 electrons at −5.61 eV (−6.07 to −2.83); Ga 4p, 3.3 electrons at −0.89 eV (−2.46 to −0.15). Energies are from the Fermi level, and states are counted down to −12 eV, or −17 for Ga 4s and Ga 4p. A shell may have gaps between its marks, and a little weight in a distant band can pull either one far out.", "A run for this analysis departs from the ground state's: a moment differs by 0.19 μB. So one of the two isn't converged, or they are in different states. For that reason its figures, which follow, don't count as the crystal's values. States at the Fermi level, per eV and per atom of each element: Sr 4d 0.459, Ag 4d 0.032, Ga 4s 0.016 and Ga 4p 0.706. So the states there are 65% Sr 4d, 1% Ag 4d, 17% Ga 4p and 18% in other orbitals. The d shell of Sr is wide enough to take in part of its neighbours' states, so its share can be too high. All the states, of both spins, per eV and atom: 0.533 at the Fermi level. Below it they average 1.121 over 0.3 eV and 0.745 over 1.5 eV, and above it 0.844 and 0.998. Averaged over about 0.1 eV, the curve that gives those means has 0.935 at its own Fermi level, so the figures at the Fermi level depend much on how the states are smeared and sampled. Within 1.5 eV of the Fermi level, and averaged over about 0.1 eV, that density is highest (1.39) at +1.30 eV. It is lowest (0.39) at −1.35 eV.", "The remaining notes are on the crystal's structure and ground state.", "Only some starts reach its moments, and DFT often gives such a metal moments that the real one lacks, so this one's may not be real."]}, "run_times": {"this_property": ["Our DFT code, r²SCAN single point with density of states, 8 runs (16 atoms, 576-point k-mesh for the density of states, spin-polarised): from 2.0 min (147 k-points) to 4.6 min (300 k-points) on 16 vCPUs (AMD EPYC), summing to 27 min.", "Of these, the runs added for the analysis of the shells (methods run: r²SCAN) used 3.5 vCPU-hours.", "Of these, the runs added for the analysis of the Fermi level (methods run: r²SCAN) used 3.8 vCPU-hours.", "A calculation may also rest on runs that weren't added for it."]}}